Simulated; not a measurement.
{"formula": "Y6Cu2Ag", "space_group": "Immm", "property": "optical response and colour of a metal", "method": {"name": "r²SCAN", "program": "dft", "known_error": "In our tests on 21 metals, its reflectance near 633 nm missed the measured one by 4 percentage points in the median, but by 19 to 28 in copper, TiN and AuAl₂, and in an earlier test by 38 in VN."}, "notes": ["The spectrum is that of independent particles, without local fields or spin–orbit coupling. The free electrons' damping isn't calculated, but taken as 0.1 eV. The transitions between bands are smeared by 0.1 eV, and their lifetimes, which would smooth peaks and dips, are left out.", "A reflectance is a flat surface's at normal incidence, and the colour is that of its mirror reflection in daylight. They and ε are means over polarisations. The film is free-standing and has that mean ε, and the sunlight is AM1.5G. The sphere is far smaller than the wavelength, and a value for a range is a mean over photon energy.", "r²SCAN puts the filled d bands of Cu too high, so any transitions from them begin too low, in a true metal by some tenths of an eV.", "The lowest plasmon is taken as the first energy at which ε₁ rises through zero with an ε₂ under 2, or under 5 if that zero is sharp. The strongest peak of energy loss can lie far higher. Over 8 eV ε₁ often grazes zero, so the plasmon can be many eV wide, and another zero could have counted. Its energy hasn't been tested against measurement."], "structure": {"cell": {"a": 9.579, "b": 9.747, "c": 9.967}, "sites": [["Y", "8l", 0, 0.3099, 0.2431], ["Y", "8m", 0.1955, 0, 0.1742], ["Y", "8n", 0.2777, 0.3208, 0], ["Cu", "4g", 0, 0.1472, 0], ["Cu", "4i", 0, 0, 0.3812], ["Ag", "2b", 0, 0.5, 0.5], ["Ag", "2d", 0.5, 0, 0.5]], "relaxed_in": "r²SCAN", "starting_structure": "a calculated one from the Alexandria database"}, "values": {"unscreened_plasma_energy_of_free_electrons_eV": 1.83, "least_unscreened_plasma_energy_over_polarisations_eV": 1.43, "polarisation_of_plasmon_and_onset": "along a", "lowest_plasmon_eV": 12.0, "interband_onset_eV": null, "reflectance_percent": {"450 nm": 53, "550 nm": 54, "633 nm": 59, "650 nm": 59}, "permittivity_at_633_nm": {"ε1": -6.4, "ε2": 16}, "interband_ε2": {"0.5 eV": 73, "0.75 eV": 47, "1 eV": 34, "1.25 eV": 31, "1.5 eV": 25, "2 eV": 15, "3 eV": 7.0, "5 eV": 4.6}, "plasmonic_quality_−ε1/ε2_at_633_nm": 0.41, "colour_CIELAB": {"L*": 79, "a*": 0, "b*": 2, "C*": 2}, "sunlight_absorbed_by_an_opaque_piece_percent": 41, "daylight_through_a_10_nm_film_percent": 31, "width_of_hyperbolic_range_eV": 0.0, "absorption_of_a_small_sphere_in_water_um2_per_um3": {"400 to 700 nm": 24, "700 to 1350 nm": 5.4}, "mean_interband_ε2_from_800_to_2500_nm": 39}, "ground_state": {"method": "r²SCAN", "program": "dft", "energy_above_hull_meV_per_atom": 28, "magnetic_order": "none"}, "notes_on_the_results": {"notes": ["The free electrons' plasma energy is 1.83 eV (2.1 along a, 1.4 along b and 1.9 along c). The plasmon is given for light polarised along a, where the crystal conducts best. That polarisation's ε₁ first rises through zero at 3.12 eV, but with an ε₂ of 7.1 that is too damped to count as a plasmon. The lowest zero that is sharp, or has little loss, is the plasmon at 12.00 eV.", "For light polarised along a, the ε₂ of the transitions between bands is already over 1 at 0.3 eV, the lowest energy that is looked at, so no onset is given. A clear window, in which it stays under 1 just above the plasmon, is looked for only where the plasmon lies under 5 eV.", "At 633 nm, by axis, ε is −4.8 + 15i along a, −4.3 + 14i along b and −10 + 18i along c. Depending on the polarisation, it reflects 56% along a, 55% along b and 65% along c, a contrast of 10 points.", "The absorption of a small sphere of it in water has no strong, clear peak between 0.5 and 5 eV, but rises to 84 μm² per μm³ by 5 eV. The sphere's plasmon needs ε₁ near −3.5 and a small ε₂.", "From 0.3 eV, the lowest energy that is looked at, to 0.69 eV, ε₁ is negative for one polarisation and positive for another, and that is the widest of several such stretches. But to count as hyperbolic it has to be larger in size than ε₂ in both, and no such range is 0.05 eV wide. Within that stretch it comes nearest at 0.44 eV, where ε is −24 + 85i along a, 20 + 76i along b and 4.4 + 87i along c."]}, "run_times": {"this_property": ["r²SCAN single point with independent-particle optics (18 atoms, 5×5×5 k-mesh, 312 bands, k·p interpolation between the k-points): 82 s on 16 vCPUs (AMD EPYC)."]}}